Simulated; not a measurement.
{"formula": "LuTa3O9", "space_group": "P2_1/m", "property": "Seebeck coefficient against doping and temperature", "of": {"carriers": "electrons"}, "method": {"name": "Boltzmann equation at a constant relaxation time, on r²SCAN's bands with spin–orbit coupling", "program": "The DFT code and BoltzTraP2 26.3.1", "known_error": "In our only tests with gaps over 1 eV in r²SCAN, on three oxides and TiCoSb, whose gaps reach 2.2 eV, it fell short of all 14 measured coefficients, typically by a third. Our checks add no k-points between the lines that a note describes, so a value can occasionally be off by several times what they show, above all where many bands cross near an edge, as in a supercell."}, "notes": ["Each mass is that of one parabolic band with as many electrons and the same conductivity or Seebeck coefficient.", "The values without an axis are for grains of all orientations side by side. In so low a symmetry the axes are the conductivity's principal ones, which are found anew at each doping and temperature.", "While one sign of carrier conducts, the coefficient depends on how the relaxation time changes with energy, and not on its length. The second set of values has scattering in proportion to the density of states, which in doped crystals missed measurements by more, nearly always falling short, and sometimes had the wrong sign.", "The highest power factor is sought among the dopings of 10¹⁷ to 10²¹ per cm³ that give the coefficient the carriers' own sign, and leave the Fermi level within 0.5 eV of the gap.", "Doping only moves the Fermi level in the static crystal's bands, which is crude at 10²¹ per cm³. Phonon drag and polarons are left out, and whether the crystal can be so doped or so heated isn't calculated.", "The remaining notes are on the crystal's structure and ground state.", "In a wide-gap oxide of Ti, V, Nb, Ta, Mo or W, the gap in r²SCAN is typically 0 to 15% below the measured edge of absorption, by our tests."], "caution": "The crystal's structure or ground state is in some doubt; see the notes after the results.", "structure": {"cell": {"a": 5.192, "b": 7.406, "c": 8.219, "beta": 92.52}, "sites": [["Lu", "2e", 0.0325, 0.25, 0.4344], ["Ta", "2a", 0, 0, 0], ["Ta", "4f", 0.4715, 0.0079, 0.6968], ["O", "2e", 0.1049, 0.25, 0.9771], ["O", "2e", 0.3269, 0.25, 0.651], ["O", "2e", 0.4158, 0.25, 0.313], ["O", "4f", 0.1443, 0.5673, 0.7829], ["O", "4f", 0.2557, 0.5461, 0.4669], ["O", "4f", 0.3292, 0.5588, 0.1187]], "relaxed_in": "r²SCAN", "starting_structure": "a calculated one from the Materials Project"}, "values": {"net_doping_per_cm3": [1e+18, 1e+19, 1e+20, 1e+21], "seebeck_coefficient_microvolt_per_K": {"300 K": [-595, -399, -215, -71], "600 K": [-696, -498, -303, -125], "900 K": [-746, -548, -351, -162]}, "seebeck_coefficient_with_scattering_by_density_of_states_microvolt_per_K": {"300 K": [-498, -303, -130, -39], "600 K": [-619, -421, -230, -76], "900 K": [-682, -484, -288, -109]}, "seebeck_coefficient_by_axis_microvolt_per_K": {"best conducting": {"300 K": [-614, -417, -234, -88], "600 K": [-717, -519, -323, -140], "900 K": [-761, -562, -365, -171]}, "second": {"300 K": [-571, -374, -187, -16], "600 K": [-649, -451, -254, -67], "900 K": [-697, -498, -301, -113]}, "third": {"300 K": [-566, -369, -183, -25], "600 K": [-654, -456, -260, -85], "900 K": [-716, -518, -321, -144]}}, "conductivity_over_relaxation_time_1e18_per_ohm_m_s": {"300 K": [0.02, 0.2, 1.9, 13], "600 K": [0.014, 0.14, 1.4, 11], "900 K": [0.011, 0.11, 1.1, 9.2]}, "conductivity_over_relaxation_time_by_axis_1e18_per_ohm_m_s": {"best conducting": {"300 K": [0.034, 0.34, 3.4, 30], "600 K": [0.03, 0.3, 2.9, 26], "900 K": [0.025, 0.25, 2.5, 22]}, "second": {"300 K": [0.017, 0.17, 1.5, 6.8], "600 K": [0.0092, 0.091, 0.86, 4.9], "900 K": [0.0056, 0.056, 0.53, 3.6]}, "third": {"300 K": [0.0078, 0.077, 0.68, 3.0], "600 K": [0.0042, 0.042, 0.39, 2.3], "900 K": [0.0027, 0.027, 0.26, 1.9]}}, "fermi_level_above_the_conduction_band_bottom_eV": {"300 K": [-0.11, -0.05, 0.02, 0.13], "600 K": [-0.29, -0.17, -0.05, 0.11], "900 K": [-0.5, -0.32, -0.14, 0.07]}, "conductivity_mass_in_electron_masses": {"300 K": [1.4, 1.4, 1.5, 2.1], "600 K": [2.0, 2.0, 2.0, 2.5], "900 K": [2.6, 2.6, 2.6, 3.1]}, "seebeck_mass_in_electron_masses": {"300 K": [2.2, 2.2, 2.4, 2.4], "600 K": [2.4, 2.4, 2.4, 2.4], "900 K": [2.4, 2.4, 2.4, 2.3]}, "highest_power_factor_over_relaxation_time_1e10_W_per_m_K2_s": {"300 K": 10, "600 K": 19, "900 K": 24}, "doping_at_that_power_factor_per_cm3": {"300 K": 3e+20, "600 K": 5e+20, "900 K": 8e+20}, "seebeck_coefficient_at_that_power_factor_microvolt_per_K": {"300 K": -142, "600 K": -172, "900 K": -180}, "gap_of_these_bands_eV": 3.88}, "ground_state": {"method": "r²SCAN", "program": "dft", "energy_above_hull_meV_per_atom": 5, "magnetic_order": "none"}, "notes_on_the_results": {"notes": ["The bands have a gap of 3.88 eV, against a gap of 3.94 eV without spin–orbit coupling.", "Within 0.3 eV of their bottom, the conduction bands have minima at the zone-boundary point k = (0, 0, 0.5) (one valley), at the zone-boundary point k = (0.5, 0, 0) (one valley, 0.03 eV higher), at a point near k = (0.03, 0, 0.25) (2 valleys, 0.24 eV higher), at the zone-boundary point k = (0.5, 0, 0) (one valley, 0.24 eV higher) and further off at other points. Here k is in the reciprocal axes of the conventional cell. Valleys with a barrier of under 15 meV between them count as one. Where two bands cross, the interpolation can make the crossing look like a valley.", "The sums count the calculated bands' states within 1.2 eV of the band edges, with BoltzTraP2's limit on the Fermi function's argument (fd._FD_XMAX) set to 60. For the second set, our script finds the mean squared velocity at each energy in bins of 0.005 meV, on up to eight randomly shifted k-meshes.", "BoltzTraP2 interpolated the bands from 812 k-points that symmetry leaves distinct, and misses further points near the edges by about 1 meV. The crystal's lattice planes lie up to 8.2 Å apart, so each k-point near a band edge was put on a line of 12 across the zone, at right angles to those planes. As a check, the sums were repeated with lines of half as many, and with a Fourier series that is smoother from one line to the next, each time with other random shifts. That changes the given tables of Seebeck coefficients and conductivities by 1% or less, with a coefficient's size taken as at least 86 μV/K and at most 500.", "The remaining notes are on the crystal's structure and ground state.", "Learned potentials relaxed some other structures of this formula and put them higher, and DFT didn't calculate them, so one may still be lower."]}, "run_times": {"this_property": ["r²SCAN+SOC single point with band energies, 4 runs (26 atoms, 36 k-points): from 33 s (bands at 64 k-points) to 85 s (bands at 116 k-points) on 16 vCPUs (AMD EPYC), summing to 4.0 min.", "r²SCAN+SOC single point with band energies, 4 runs (26 atoms, 36 k-points): from 1.8 min (bands at 130 k-points) to 5.1 min (bands at 129 k-points) on 16 vCPUs (Intel Xeon), summing to 13 min.", "BoltzTraP2, band interpolation and Boltzmann transport, 3 runs (26 atoms, 27 bands): from 35 s to 39 s (both of those: 812 irreducible k-points) on 4 vCPUs (AMD EPYC), summing to 1.8 min.", "BoltzTraP2, band interpolation and search for valleys (26 atoms, 27 bands, 301 irreducible k-points): 3 s on 4 vCPUs (AMD EPYC).", "Together these used 4.8 vCPU-hours."]}}